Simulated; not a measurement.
{"formula": "NaScS2", "space_group": "R-3m", "property": "orbital make-up of the electronic states", "method": {"name": "r²SCAN, with Löwdin's projections of the states", "program": "our DFT code", "known_error": "In our tests on 61 crystals, our DFT code and VASP agreed within 0.05 eV on a centre and 1 point on a share nine times in ten, but another choice of orbitals often changes a share by 10 to 60% of itself, and typically moves a centre by 0.1 eV, or by 0.3 for an early metal's d and 0.7 for a metal's p."}, "notes": ["Our DFT code projects the states on free atoms' orbitals, made orthogonal by Löwdin's method, and our own script averages over energy, so counts and shares are approximate.", "A shell's centre is the mean energy of the middle 80% of its filled states, over all its element's atoms, and its marks are the means around their 10% and 90% points. Its count includes its share of the bonds, so a formally empty shell has one too.", "Energies are from the valence-band top, and states are counted down to −17 eV. A shell may have gaps between its marks, so its centre is a mean and needn't be a level. Weight in a distant band can pull a mark far out, and the centre too.", "The shares of the highest filled and the lowest empty state are means over any states that are degenerate with them. Those within 0.3 eV can differ, since a flatter band nearby can outweigh that state.", "The rest of the states lies in shells that aren't named, such as most elements' outer s, or in no orbital, as between the atoms. Most metals' empty p shells aren't projected on, so their neighbours' counts and shares take in part of that weight.", "The d shell of Sc is wide enough to take in part of the neighbours' states, so its weight in the filled states can be too high.", "The remaining notes are on the crystal's structure and ground state.", "The gap in r²SCAN is typically 20 to 30% too narrow, by our tests."], "structure": {"cell": {"a": 3.76, "c": 19.697}, "sites": [["Na", "3a", 0, 0, 0], ["Sc", "3b", 0, 0, 0.5], ["S", "6c", 0, 0, 0.2391]], "relaxed_in": "r²SCAN", "starting_structure": "a calculated one from the Materials Project"}, "values": {"filled_shells": {"Sc 3d": {"electrons_per_atom": 1.6, "centre_eV": null, "lower_mark_eV": null, "upper_mark_eV": -1.3}, "S 3p": {"electrons_per_atom": 5.0, "centre_eV": -1.97, "lower_mark_eV": -3.3, "upper_mark_eV": -0.8}}, "shares_within_0.3_eV_of_the_valence_band_top_percent": {"S 3p": 96, "Sc 3d": 2, "the rest": 1}, "shares_within_0.3_eV_of_the_conduction_band_bottom_percent": {"Sc 3d": 83, "S 3p": 8, "the rest": 10}, "shares_of_the_highest_filled_state_percent": {"S 3p": 99, "the rest": 1}, "shares_of_the_lowest_empty_state_percent": {"Sc 3d": 83, "S 3p": 6, "the rest": 11}}, "ground_state": {"method": "r²SCAN", "program": "our DFT code", "energy_above_hull_meV_per_atom": 0, "magnetic_order": "none"}, "notes_on_the_results": {"notes": ["Part of Sc 3d lies far down, among the s bands, which pull its lower mark down to −8.9 eV, and can pull its centre too, which comes out at −2.56 eV, so neither is given as a value."]}, "run_times": {"this_property": ["Our DFT code, r²SCAN single point with density of states (4 atoms, 8×8×8 k-mesh, 17×17×17 k-mesh for the density of states): 13 s on 4 vCPUs (AMD EPYC)."]}}